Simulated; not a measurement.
{"material": "amorphous Si₆₇La₃₃ oxynitride with 55% N", "nominal_atomic_percent": {"La": 13.53, "N": 32.45, "O": 26.55, "Si": 27.47}, "how_its_cells_were_made": "The learned potential PET-MAD-S 1.6 cooled 6 melts of about 101 atoms (starting temperature 3500 to 4100 K) at 76 to 90 K/ps, with its pressure corrected to DFT's, to 45% of their starting temperature, and then to 300 K in a few ps. VASP, in r²SCAN+rVV10 without spin, then relaxed each glass's atoms and volume at 0 K. Springs kept the hot anions from pairing. So fast a quench leaves more disorder than a real glass has, and the composition may really crystallise or unmix.", "cell": "Number 4 of 6. One cell's values scatter about the glass's.", "atoms_in_the_cell": {"La": 14, "N": 32, "O": 27, "Si": 27}, "structure": {"method": "A learned potential's quench, last relaxed in r²SCAN+rVV10 by our DFT code.", "cubic_cell_side_angstrom": 11.074, "positions_angstrom": {"La": [[1.22, 6.43, 2.3], [2.85, 6.63, 5.28], [7.02, 8.49, 6.78], [4.12, 3.92, 7.87], [4.56, 10.85, 8.96], [10.64, 8.74, 10.8], [7.29, 5.91, 9.43], [2.31, 0.6, 5.5], [9.55, 4.02, 1.93], [4.15, 8.0, 0.56], [5.61, 0.03, 3.9], [7.14, 1.34, 0.82], [9.87, 0.72, 4.05], [10.92, 6.36, 7.81]], "N": [[1.55, 10.5, 7.39], [2.98, 9.0, 9.48], [2.22, 0.57, 1.81], [2.38, 7.6, 7.37], [9.19, 6.49, 5.76], [8.72, 4.69, 7.76], [7.2, 4.35, 5.17], [10.48, 4.1, 10.61], [8.29, 8.55, 0.84], [0.57, 4.97, 5.94], [4.39, 4.52, 5.41], [3.43, 2.94, 1.13], [2.48, 2.98, 6.18], [0.53, 7.39, 4.63], [5.84, 2.34, 7.52], [7.04, 1.28, 5.21], [9.54, 9.19, 3.45], [0.02, 3.1, 7.98], [8.47, 10.7, 10.24], [0.03, 8.8, 8.47], [5.32, 4.6, 2.72], [6.73, 8.39, 2.74], [6.18, 6.43, 0.61], [1.0, 10.12, 3.84], [3.89, 6.25, 9.42], [2.19, 4.01, 9.76], [2.59, 4.54, 3.42], [1.09, 6.47, 10.31], [1.13, 1.9, 10.65], [8.38, 2.15, 8.82], [3.15, 5.67, 0.93], [3.73, 1.96, 3.85]], "O": [[4.87, 0.13, 6.39], [5.47, 9.02, 4.98], [10.75, 1.92, 2.02], [7.76, 10.91, 2.53], [7.17, 11.01, 7.69], [9.6, 6.61, 9.82], [5.9, 9.6, 10.78], [10.31, 6.3, 1.14], [0.31, 1.98, 5.37], [8.5, 2.59, 3.54], [4.04, 7.78, 3.11], [3.63, 1.8, 9.55], [10.39, 9.71, 5.86], [7.61, 8.35, 9.16], [5.04, 8.34, 7.91], [9.81, 0.12, 7.85], [6.18, 1.32, 9.95], [9.05, 2.63, 6.16], [7.3, 3.76, 0.94], [4.97, 0.77, 1.79], [6.1, 3.95, 9.48], [7.8, 5.88, 2.35], [1.79, 8.73, 1.5], [0.13, 10.66, 1.13], [10.54, 5.19, 3.53], [5.85, 6.56, 4.6], [6.81, 6.26, 7.11]], "Si": [[6.23, 0.99, 6.67], [8.03, 5.41, 6.37], [7.85, 2.78, 5.04], [2.75, 2.59, 10.63], [7.49, 9.32, 10.46], [10.91, 8.94, 4.42], [8.22, 9.34, 2.49], [1.77, 9.01, 8.23], [10.67, 5.75, 10.71], [6.52, 5.02, 1.59], [6.66, 2.54, 8.96], [0.74, 1.17, 1.05], [5.72, 4.91, 4.45], [3.62, 4.45, 2.04], [3.58, 1.58, 2.18], [0.53, 3.26, 9.67], [10.61, 5.97, 4.94], [8.48, 0.42, 8.74], [7.32, 7.27, 1.55], [5.49, 7.91, 3.8], [0.79, 3.29, 6.31], [9.33, 3.14, 7.74], [3.69, 7.66, 8.52], [10.94, 10.13, 7.38], [2.58, 5.61, 10.36], [1.41, 10.15, 2.21], [3.24, 3.46, 4.66]]}}, "density": {"method": "The volume that VASP's r²SCAN+rVV10 gave after the learned potential's quench.", "known_error": "It was 4% from the measured density (root mean square) in 45 oxide glasses and dense films.", "g_per_cm3": 4.38}, "thermal_conductivity": {"method": "Calculated by the harmonic theory of Allen and Feldman, in r²SCAN+rVV10 without spin, by our plane-wave PAW DFT code. That relaxed the cell's atoms again at its volume, to 0.003 eV/Å, and found its force constants by perturbation theory, at 500 eV and Γ. They were interpolated to 4×4×4 wavevectors, with the long-ranged forces of the Born charges. A mode's diffusivity sums its couplings to the others by the heat flux, and we gave that sum's delta function a Gaussian's standard deviation of 1.4 meV, which is four spacings of the lower half of the modes. The modes have Bose–Einstein statistics, and the structure is frozen at every temperature. Anharmonicity, the long free paths of sound waves, any electrons' heat and a film's interfaces are left out.", "known_error": "It usually reads low, and it failed its check on films. For about 55 bulk oxide glasses at room temperature, it gave a median 0.8 of the measured value, and 0.65 to 1.1 for eight in ten. About a quarter of those were measured as diffusivities, which we multiplied by our own heat capacities. For 19 oxide and nitride films the median was 0.8 too, but that range was 0.5 to 1.6, and it predicted the changes between one laboratory's films no better than assuming none. In–Zn and In–Ga–Zn oxides read 0.45 to 0.75, and no oxide of Hf or Zr could be checked. Other temperatures are nearly unchecked, and the cold values can be much lower still, as Si₃N₄'s was at 100 K.", "at_300_k_w_per_m_k": 0.707, "along_x_y_and_z_at_300_k_w_per_m_k": [0.67, 0.723, 0.729], "by_temperature_w_per_m_k": {"100 K": 0.34, "150 K": 0.477, "200 K": 0.577, "250 K": 0.651, "300 K": 0.707, "400 K": 0.784, "500 K": 0.83, "600 K": 0.86}}, "dielectric_response": {"method": "Perturbation theory in r²SCAN+rVV10 by our DFT code, on a shifted 2×2×2 mesh, with the ions' part from the harmonic modes at Γ. One soft mode can dominate that part in a cell.", "known_error": "These weren't themselves checked against measurements. In 356 oxide cells both constants were a median 2% above those of a method in VASP, whose static constant erred by about 25% against measured oxides. That one was 1.6 to 1.8 times too high for five of nine films with much La or Zr, and only 0.4 to 0.6 of the four highest measured constants, those of Nb₂O₅, SrTa₂O₆, LaLuO₃ and a bismuth borate.", "electronic_dielectric_constant": 4.02, "static_dielectric_constant": 13.4, "mean_born_charges_e": {"La": 4.07, "N": -2.54, "O": -2.22, "Si": 3.12}}, "run_times": ["r²SCAN+rVV10 relaxation, perturbation theory with a field and Allen–Feldman sums in our DFT code (100 atoms): 434 s on 16 vCPUs (AMD EPYC)."]}